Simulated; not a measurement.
{"formula": "Cs3Tl3SrI8", "space_group": "R-3m", "property": "relaxed structure and formation energy", "method": {"name": "r²SCAN+rVV10", "program": "our DFT code"}, "notes": ["A learned potential took the relaxation's first steps, and DFT finished it. No distortion of lower symmetry was looked for, except any that an order of spins or orbitals brings, so the crystal may be unstable against one.", "The values with spin–orbit coupling rest on a further run, with no atom moved. All the others leave it out. In our tests on six compounds, our DFT code and VASP differed by 0.01 eV per atom on average in the coupling's effect on the formation energy.", "The hull is built from a list of measured and predicted phases of these elements, in the same method. Most of those were relaxed by a learned potential and then loosely by DFT, which in a few left the potential's cell as it was.", "Without spin–orbit coupling, which lowers free atoms of Tl, Pb, Bi and Po, the cohesive energy is too high.", "A label such as I1 counts that element's sites, in the structure's order.", "The formation energy is relative to bcc Cs, hcp Tl, fcc Sr (ferromagnetic in r²SCAN+rVV10, unlike the real metal; the moments lower that metal by about 8 meV per Sr atom) and solid I₂.", "Our list of phases has no other structure of this formula, so none was compared.", "Without spin–orbit coupling, the gap in r²SCAN+rVV10 of a halide of Tl or Pb is typically about 10% too narrow.", "With spin–orbit coupling a gap in r²SCAN+rVV10 is usually too narrow, so it needn't be nearer the real one than the gap without."], "values": {"formation_energy_eV_per_atom": -1.359, "energy_above_hull_meV_per_atom": 47, "cohesive_energy_eV_per_atom": 2.89, "band_gap_eV": 3.64, "gap_is_direct": false, "least_direct_gap_eV": 3.81, "density_g_per_cm3": 4.58, "volume_Å3_per_atom": 51.11, "magnetic_order": "none", "formation_energy_with_spin_orbit_eV_per_atom": -1.315, "band_gap_with_spin_orbit_eV": 3.26, "least_direct_gap_with_spin_orbit_eV": 3.39, "dimensions_of_bonding": 3, "is_polar": false, "nearest_neighbours_Å": {"Sr–I": 3.3, "Tl–I": 3.5, "Cs–I": 3.78}, "neighbours": {"Cs": "6 I (2 at 3.78 and 4 at 3.80 Å) [CsI₆ octahedron, angles 76 to 104°]", "Tl": "6 I (2 at 3.50 and 4 at 3.51 Å) [TlI₆ octahedron, angles 82 to 98°]", "Sr": "6 I at 3.30 Å [SrI₆ octahedron]", "I1": "3 Tl at 3.50 Å and 3 Cs at 3.78 Å", "I2": "1 Sr at 3.30 Å, 2 Tl at 3.51 Å and 2 Cs at 3.80 Å"}, "lowest_mixture_of_other_formulas": [{"formula": "TlI", "space_group": "Cmcm", "share_of_atoms": 0.4, "formation_energy_eV_per_atom": -0.724, "structure_is_from": "the Materials Project"}, {"formula": "CsI", "space_group": "Pm-3m", "share_of_atoms": 0.333, "formation_energy_eV_per_atom": -1.802, "structure_is_from": "the Materials Project"}, {"formula": "CsSr2I5", "space_group": "P2_1/c", "share_of_atoms": 0.267, "formation_energy_eV_per_atom": -1.937, "structure_is_from": "the Materials Project"}], "energy_above_that_mixture_meV_per_atom": 47}, "structure": {"cell": {"a": 9.993, "c": 26.592}, "sites": [["Cs", "9d", 0.5, 0, 0.5], ["Tl", "9e", 0.5, 0, 0], ["Sr", "3a", 0, 0, 0], ["I", "6c", 0, 0, 0.2587], ["I", "18h", 0.157, 0.843, 0.0702]], "relaxed_in": "r²SCAN+rVV10", "before_relaxation": {"source": "a calculated one from the Alexandria database", "space_group": "R-3m", "cell": {"a": 10.291, "c": 26.795}, "sites": [["Cs", "9d", 0.5, 0, 0.5], ["Tl", "9e", 0.5, 0, 0], ["Sr", "3a", 0, 0, 0], ["I", "6c", 0, 0, 0.2582], ["I", "18h", 0.1546, 0.8454, 0.0694]]}}, "notes_on_the_results": {"notes": ["Through its 6 I, Tl shares edges with 4 Tl and 2 Sr. Through its 6 I, Sr shares edges with 6 Tl. That count leaves out Cs.", "No moments survive from a start with parallel spins.", "The band gap is indirect, from the zone-boundary point k = (0.5, 0, 0.5) to the zone-boundary point k = (0, 0, 1.5). The least direct gap lies at the zone-boundary point k = (0, 0, 1.5). Here k is in the reciprocal axes of the conventional cell."], "on_the_method": {"known_error": "On compounds with a large volume per atom in our tests, it missed measured formation enthalpies by 0.06 eV per atom and volumes by 1.7% on average. Its competing phases and elements may have used any of our builds. Put on one zero, their energies agreed within 0.13 meV per atom in nine of ten, but about one magnetic run in fifty ended in another state."}}, "run_times": {"relaxation_and_ground_state": ["The learned potential PET-MAD, first guess at the structure, which DFT may not use (15 atoms): 9 s on 4 vCPUs (AMD EPYC).", "Our DFT code, r²SCAN+rVV10 single point, 2 runs (15 atoms): 18 s (2×2×2 k-mesh) and 33 s (16 k-points, spin-polarised) on 4 vCPUs (Intel Xeon).", "Our DFT code, r²SCAN+rVV10 relaxation, 2 runs (15 atoms): 13 s (16 k-points, 6 steps) and 18 s (4×4×4 k-mesh, 2 steps) on 16 vCPUs.", "Our DFT code, r²SCAN+rVV10 single point with band energies, 2 runs (15 atoms, 16 k-points): 19 s (bands at 26 k-points) and 26 s (bands at 30 k-points) on 16 vCPUs (Intel Xeon).", "Our DFT code, r²SCAN+rVV10 single point with band energies (15 atoms, 16 k-points, bands at 7 k-points): 29 s on 4 vCPUs (Intel Xeon).", "Our DFT code, r²SCAN+rVV10+SOC single point with band energies, 2 runs (15 atoms, 2×2×2 k-mesh): 16 s (with a search for the band edges over many further k-points) and 25 s (bands at 8 k-points) on 16 vCPUs.", "Together these used 37 vCPU-minutes."]}}